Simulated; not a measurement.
{"formula": "Tl2PdF4", "space_group": "C2/m", "property": "refractive index and optical absorption", "method": {"name": "r²SCAN by independent particles, moved to HSE06's gap, without excitons, local fields, phonons or spin–orbit coupling", "program": "dft", "known_error": "In our tests on 54 crystals with direct gaps over 1.2 eV, it missed the refractive index measured below the gap by 3% on average, while Abbe numbers were about a quarter too high, and absorption near the edge was often only half the measured."}, "notes": ["If p, d or f levels of Tl form a band edge, spin–orbit coupling mixes them, which can brighten a weak or forbidden transition, though not one that parity forbids, and can shrink the spread between polarisations.", "If this gap lies between the filled and the empty d levels of Pd, excitations within that shell can absorb light far below it.", "The onsets share the error of HSE06's gap. We have no test on such crystals, and in our tests on nine compounds of Pd, Pt or Ir without moments, none an oxide, fluoride or chloride, HSE06 missed the measured gap by 0.3 eV on average, either way.", "In our tests on five halides of Tl or Pb, HSE06's gap with the coupling was 0.4 to 1.0 eV narrower than the measured one.", "Coordinates of k are in the reciprocal axes of the conventional cell.", "The remaining notes are on the crystal's structure and ground state.", "In our tests on compounds of Rh, Ir, Pd, Pt or Au with oxygen or a halogen, the gap in r²SCAN was typically 30 to 50% narrower than HSE06's, which may itself be too wide."], "structure": {"cell": {"a": 9.812, "b": 6.047, "c": 4.506, "beta": 85.52}, "sites": [["Tl", "4i", 0.3413, 0, 0.296], ["Pd", "2a", 0, 0, 0], ["F", "8j", 0.1043, 0.2337, 0.1879]], "relaxed_in": "r²SCAN", "starting_structure": "a calculated one, made by putting other elements into a structure from the Materials Project or the Crystallography Open Database and relaxing it with the learned potential PET-OMat"}, "values": {"refractive_index_at_long_wavelengths": 1.87, "electronic_permittivity": 3.5, "refractive_index_at_589_nm": 1.92, "refractive_index_at_589_nm_by_polarisation": {"at 45° from a": 1.86, "at 40° from c": 1.94, "along b": 1.95}, "birefringence_at_long_wavelengths": 0.087, "birefringence_at_589_nm": 0.099, "abbe_number": 24, "onset_of_direct_absorption_at_1_per_μm_eV": 3.64, "onset_above_band_gap_eV": 0.28, "onset_of_direct_absorption_at_10_per_μm_eV": 4.04, "direct_absorption_at_589_nm_per_μm": 0, "efficiency_of_an_ideal_solar_cell_0.5_μm_thick_by_direct_absorption_percent": 0.7}, "ground_state": {"method": "r²SCAN", "program": "dft", "energy_above_hull_meV_per_atom": 20, "magnetic_order": "none"}, "notes_on_the_results": {"notes": ["Every transition is moved up by 1.51 eV, which makes the least direct gap 3.63 eV, as in HSE06. The band gap in HSE06 is 3.35 eV, and without phonons nothing is absorbed between the two.", "The transition across r²SCAN's least direct gap, at a point near k = (1, 0.2, 0.5), is weak: its Kane energy 2|p|²/m is 0.14 eV, as a mean over polarisations. No transition at that point up to 3.0 eV higher has a mean Kane energy of 1 eV.", "Some polarisation reaches 1 per μm at 3.63 eV, and at 3.91 eV all of them do, a spread of 0.28 eV. The first polarisation lies at 9° from c and the last at 25° from a, 79° apart.", "Up to 11 eV, the mean ε₂, smoothed by 0.1 eV, has peaks of 0.88 at 4.0 eV, 2.0 at 6.0 eV, 7.0 at 7.9 eV and 3.0 at 9.5 eV."]}, "run_times": {"this_property": ["HSE06 single point with band energies (7 atoms, 72 k-points, bands at 5 k-points): 7 s on 16 vCPUs (AMD EPYC).", "r²SCAN single point with independent-particle optics (7 atoms, 126 k-points, 68 bands, k·p interpolation between the k-points): 42 s on 4 vCPUs (Intel Xeon).", "r²SCAN single point with independent-particle optics (7 atoms, 126 k-points, 1 k-point for the optics, 17 empty bands): 14 s on 4 vCPUs (Intel Xeon).", "Together these used 5.6 vCPU-minutes."]}}